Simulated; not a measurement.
{"formula": "NiRhCu6", "space_group": "P4/mmm", "property": "orbital make-up of the electronic states", "method": {"name": "r²SCAN, with Löwdin's projections of the states", "program": "our DFT code", "known_error": "In our tests on 61 crystals, our DFT code and VASP agreed within 0.05 eV on a centre and 1 point on a share nine times in ten, but another choice of orbitals often changes a share by 10 to 60% of itself, and typically moves a centre by 0.1 eV, or by 0.3 for an early metal's d and 0.7 for a metal's p."}, "notes": ["Our DFT code projects the states on free atoms' orbitals, made orthogonal by Löwdin's method, and our own script averages over energy, so counts and shares are approximate.", "A shell's centre is the mean energy of the middle 80% of its filled states, over all its element's atoms, and its marks are the means around their 10% and 90% points. Its count includes its share of the bonds, so a formally empty shell has one too.", "Energies are from the Fermi level, and states are counted down to −12 eV. A shell may have gaps between its marks, so its centre is a mean and needn't be a level. Weight in a distant band can pull a mark far out, and the centre too.", "Densities of states are of both spins, and are converged to about 5%, except beside narrow peaks and in dips. Those at the Fermi level are averaged over about 0.1 eV, so beside a steep edge they take in its tail.", "The rest of the states lies in shells that aren't named, such as most elements' outer s, or in no orbital, as between the atoms. Most metals' empty p shells aren't projected on, so their neighbours' counts and shares take in part of that weight."], "structure": {"cell": {"a": 3.603, "c": 7.173}, "sites": [["Ni", "1a", 0, 0, 0], ["Rh", "1b", 0, 0, 0.5], ["Cu", "1c", 0.5, 0.5, 0], ["Cu", "1d", 0.5, 0.5, 0.5], ["Cu", "4i", 0, 0.5, 0.241]], "relaxed_in": "r²SCAN", "starting_structure": "a calculated one from the Alexandria database"}, "values": {"filled_shells": {"Ni 3d": {"electrons_per_atom": 9.0, "centre_eV": -1.24, "lower_mark_eV": -3.5, "upper_mark_eV": -0.4}, "Rh 4d": {"electrons_per_atom": 8.7, "centre_eV": -2.16, "lower_mark_eV": -4.7, "upper_mark_eV": -0.4}, "Cu 3d": {"electrons_per_atom": 9.8, "centre_eV": -2.74, "lower_mark_eV": -4.3, "upper_mark_eV": -1.2}}, "states_at_the_fermi_level_per_eV_per_atom": 0.69, "mean_states_per_eV_per_atom_in_ranges_from_the_fermi_level": {"−1.5 to 0 eV": 1.63, "−0.3 to 0 eV": 0.79, "0 to 0.3 eV": 0.52, "0 to 1.5 eV": 0.28}, "shares_at_the_fermi_level_percent": {"Cu 3d": 30, "Rh 4d": 25, "Ni 3d": 21, "the rest": 24}, "states_at_the_fermi_level_per_eV_per_atom_of_its_element": {"Ni 3d": 1.16, "Rh 4d": 1.38, "Cu 3d": 0.28}}, "ground_state": {"method": "r²SCAN", "program": "our DFT code", "energy_above_hull_meV_per_atom": 43, "magnetic_order": "none"}, "notes_on_the_results": {"notes": ["Within 1.5 eV of the Fermi level the density of states, per eV and atom and averaged over about 0.1 eV, is highest (3.24) at −0.85 eV. It stays above half of that from −1.08 to −0.48 eV. Within 1.5 eV of the Fermi level it is lowest (0.18) at +1.15 eV."]}, "run_times": {"this_property": ["Our DFT code, r²SCAN single point with density of states (8 atoms, 500 k-points, 2,916-point k-mesh for the density of states): 43 s on 4 vCPUs (Intel Xeon)."]}}